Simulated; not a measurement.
{"formula": "PbBPO5", "space_group": "P3_121", "property": "electronic permittivity and Born charges", "method": {"name": "HSE06 perturbation theory, with the ions held, on the structure from r²SCAN", "program": "dft", "known_error": "In our tests of HSE06 on 19 crystals without moments, the electronic permittivity was typically 2% from the measured one, and at worst 35% too low."}, "notes": ["The indices and the reflectance, at normal incidence, hold well below the gap and above the vibrations, and the polarisability is by Clausius and Mossotti's relation. A single permittivity is a mean over directions, and the single index and the reflectance follow from the mean electronic permittivity. The principal indices are listed lowest first, and the birefringence is their spread.", "Tensors have x along a and y in the plane of a and b, and a Born tensor is that of the atom at its site's listed position, with a row for each direction of the field. An element's sites are numbered in the structure's order.", "The values leave out spin–orbit coupling.", "The remaining notes are on the crystal's structure and ground state.", "The gap in r²SCAN is typically 20 to 30% too narrow, by our tests.", "With spin–orbit coupling a gap in r²SCAN is usually too narrow, so it needn't be nearer the real one than the gap without."], "caution": "Some of these results are doubtful; see the notes after them.", "values": {"electronic_permittivity": 3.32, "refractive_index": 1.82, "principal_refractive_indices": [1.811, 1.811, 1.846], "birefringence": 0.035, "reflectance_below_the_gap": 0.085, "electronic_polarisability_Å3_per_formula_unit": 9.92, "electronic_permittivity_tensor": [[3.28, 0, 0], [0, 3.28, 0], [0, 0, 3.41]], "born_charges_e": [{"site": "Pb", "mean": 3.45, "tensor": [[3.28, 0, 0], [0, 3.72, 0.32], [0, 0.38, 3.36]]}, {"site": "B", "mean": 2.59, "tensor": [[2.45, 0, 0], [0, 2.63, -0.24], [0, -0.14, 2.7]]}, {"site": "P", "mean": 3.75, "tensor": [[3.69, 0, 0], [0, 3.27, -0.25], [0, -0.27, 4.28]]}, {"site": "O1", "mean": -1.95, "tensor": [[-1.44, 0, 0], [0, -1.97, -0.35], [0, -0.25, -2.43]]}, {"site": "O2", "mean": -1.92, "tensor": [[-1.05, -0.26, -0.17], [-0.31, -2.53, -0.45], [-0.17, -0.44, -2.17]]}, {"site": "O3", "mean": -2.0, "tensor": [[-2.21, 0.49, 0.47], [0.42, -2.01, -0.28], [0.55, -0.3, -1.79]]}]}, "structure": {"cell": {"a": 6.929, "c": 6.875}, "sites": [["Pb", "3a", 0.3897, 0, "1/3"], ["B", "3a", 0.902, 0, "1/3"], ["P", "3b", 0.4009, 0, "5/6"], ["O", "3b", 0.9564, 0, "5/6"], ["O", "6c", 0.1381, 0.5824, 0.3102], ["O", "6c", 0.1473, 0.3328, 0.0396]], "relaxed_in": "r²SCAN", "starting_structure": "a calculated one from the Materials Project"}, "ground_state": {"method": "r²SCAN", "program": "dft", "energy_above_hull_meV_per_atom": 0, "magnetic_order": "none"}, "notes_on_the_results": {"notes": ["The structure's stability wasn't tested in HSE06. In r²SCAN a vibration at Γ is imaginary, at 33i cm⁻¹."]}, "run_times": {"this_property": ["HSE06 single point (24 atoms, 18 k-points): 21 s on 16 vCPUs (AMD EPYC).", "HSE06 DFPT permittivity and Born charges with their ground state (24 atoms, 18 k-points, further k-points of its own for the field's response): 63 s on 16 vCPUs (AMD EPYC).", "Together these used 22 vCPU-minutes."]}}